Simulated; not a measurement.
{"formula": "SrNiRuP2", "space_group": "I-4m2", "property": "plasma frequency and Fermi velocity", "method": {"name": "r²SCAN", "program": "The DFT code and BoltzTraP2 26.3.1", "known_error": "In our tests on 28 metals, its plasma frequencies missed the measured ones by 13% in the median and were mostly too high, most of all in the magnets Fe and FeSn, at 1.7 and 2.6 times the measured."}, "notes": ["BoltzTraP2 interpolated the bands from 210 irreducible k-points. The sums over the Fermi surface are at 300 K, without spin–orbit coupling. The plasma frequency is Drude's, unscreened. All electrons are taken to have one mean free path λ, which isn't calculated. Correlations that make electrons heavier are left out.", "These are the figures of the magnetic order that is given, and can change much with that order."], "caution": "The crystal's structure or ground state is in some doubt; see the notes after the results.", "values": {"plasma_frequency_eV": 3.95, "rms_fermi_velocity_1e5_m_per_s": 4.41, "resistivity_times_mean_free_path_1e-16_ohm_m2": 14.9, "lowest_plasma_frequency_eV": 2.87, "highest_plasma_frequency_eV": 4.39, "resistivity_times_mean_free_path_along_best_axis_1e-16_ohm_m2": 12.0, "resistivity_times_mean_free_path_along_worst_axis_1e-16_ohm_m2": 29.2, "spin_polarisation_of_current_percent": 9}, "structure": {"cell": {"a": 3.858, "c": 11.897}, "sites": [["Sr", "2a", 0, 0, 0], ["Ni", "2c", 0, 0.5, 0.25], ["Ru", "2d", 0, 0.5, 0.75], ["P", "4e", 0, 0, 0.3533]], "relaxed_in": "r²SCAN", "starting_structure": "a calculated one from the Alexandria database"}, "ground_state": {"method": "r²SCAN", "program": "dft", "energy_above_hull_meV_per_atom": 44, "magnetic_order": "ferromagnetic", "kind_of_order_is_decided_in_this_method": false}, "notes_on_the_results": {"notes": ["The plasma frequency is 4.39 eV in the ab plane and 2.87 along c, with a root mean square of 3.95.", "The resistivity times λ is 12.0 × 10⁻¹⁶ Ω m² in the ab plane and 29.2 along c, with a harmonic mean of 14.9.", "The mean plasma frequency is 2.92 eV for the majority spin and 2.66 eV for the minority spin, which add in squares. In these sums the two spins have 0.36 and 0.19 states per eV and atom, with root-mean-square velocities of 4.03 and 5.06 × 10⁵ m/s. With one relaxation time, the current's spin polarisation is 9%, in favour of the majority spin.", "The remaining notes are on the crystal's structure and ground state.", "The magnetic order is undecided, since the lowest states are too close to rank with confidence. DFT often gives a metal weak moments that the real one lacks, so this one's may not be real."]}, "run_times": {"this_property": ["r²SCAN single point with band energies (5 atoms, 972 k-points, bands at 87 k-points, spin-polarised): 35 s on 4 vCPUs (AMD EPYC).", "r²SCAN single point with band energies, 2 runs (5 atoms, 972 k-points, spin-polarised): 17 s (bands at 210 k-points) and 18 s (bands at 320 k-points) on 16 vCPUs (AMD EPYC).", "BoltzTraP2, band interpolation and Boltzmann transport, 2 runs (5 atoms, 9 bands): 8 s (210 irreducible k-points) and 9 s (87 irreducible k-points) on 4 vCPUs (Intel Xeon).", "Together these used 13 vCPU-minutes."]}}